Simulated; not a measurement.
{"formula": "Na5AuO2Se", "space_group": "P4/mmm", "property": "relaxed structure and formation energy", "method": {"name": "r²SCAN", "program": "dft", "known_error": "On compounds other than oxides and halides in our tests, it missed measured formation enthalpies by 0.06 eV per atom and volumes by 1.6% on average. Its competing phases and elements may have used any of our builds. Put on one zero, their energies agreed within 0.13 meV per atom in nine of ten, but about one magnetic run in fifty ended in another state."}, "notes": ["A learned potential took the relaxation's first steps, and DFT finished it. No distortion of lower symmetry was looked for, except any that an order of spins or orbitals brings, so the crystal may be unstable against one.", "The values with spin–orbit coupling rest on a further run, with no atom moved. All the others leave it out.", "The hull is built from a list of measured and predicted phases of these elements, in the same method. Most of those were relaxed by a learned potential and then loosely by DFT, which in a few left the potential's cell as it was.", "In our tests the cohesive energies of 22 transition metals missed by 0.4 eV per atom on average, and a compound carries its elements' errors in proportion.", "A label such as Na1 counts that element's sites, in the structure's order.", "The formation energy is relative to bcc Na, fcc Au, O₂ molecules and trigonal Se.", "Our list of phases has no other structure of this formula, so none was compared.", "In our tests on compounds of Rh, Ir, Pd, Pt or Au with oxygen or a halogen, the gap in r²SCAN was typically 30 to 50% narrower than HSE06's, which may itself be too wide.", "With spin–orbit coupling a gap in r²SCAN is usually too narrow, so it needn't be nearer the real one than the gap without."], "structure": {"cell": {"a": 4.587, "c": 8.522}, "sites": [["Na", "1a", 0, 0, 0], ["Na", "4i", 0, 0.5, 0.238], ["Au", "1b", 0, 0, 0.5], ["O", "2g", 0, 0, 0.2653], ["Se", "1c", 0.5, 0.5, 0]], "relaxed_in": "r²SCAN", "before_relaxation": {"source": "a calculated one, made by putting other elements into a structure from the Materials Project or the Crystallography Open Database and relaxing it with the learned potential PET-OMat", "space_group": "P4/mmm", "cell": {"a": 4.658, "c": 8.625}, "sites": [["Na", "1a", 0, 0, 0], ["Na", "4i", 0, 0.5, 0.2374], ["Au", "1b", 0, 0, 0.5], ["O", "2g", 0, 0, 0.266], ["Se", "1c", 0.5, 0.5, 0]]}}, "values": {"formation_energy_eV_per_atom": -1.236, "energy_above_hull_meV_per_atom": 0, "cohesive_energy_eV_per_atom": 3.13, "band_gap_eV": 2.1, "gap_is_direct": false, "least_direct_gap_eV": 2.23, "density_g_per_cm3": 3.92, "volume_Å3_per_atom": 19.92, "magnetic_order": "none", "formation_energy_with_spin_orbit_eV_per_atom": -1.235, "band_gap_with_spin_orbit_eV": 1.94, "least_direct_gap_with_spin_orbit_eV": 2.12, "dimensions_of_bonding": 3, "is_polar": false, "nearest_neighbours_Å": {"Au–O": 2.0, "Na–O": 2.26, "Na–Se": 3.06}, "neighbours": {"Na1": "2 O at 2.26 Å (180° apart), 8 Na at 3.06 Å and 4 Se at 3.24 Å [NaO₂Se₄ octahedron]", "Na2": "2 O at 2.31 Å (168° apart), 2 Na at 3.06 Å and 2 Se at 3.06 Å [NaO₂Se₂, with angles of 94, 97 and 168°]", "Au": "2 O at 2.00 Å (180° apart)", "O": "1 Au at 2.00 Å and 5 Na (1 at 2.26 and 4 at 2.31 Å) [OAuNa₅ octahedron, angles 84 to 96°]", "Se": "12 Na (8 at 3.06 and 4 at 3.24 Å) [SeNa₁₂ cuboctahedron]"}, "shortest_distances_of_other_pairs_Å": {"Na–Au": 3.2}, "lowest_mixture_of_other_formulas": [{"formula": "Na3AuO2", "space_group": "P4_2/mnm", "share_of_atoms": 0.667, "formation_energy_eV_per_atom": -1.201, "structure_is_from": "the Materials Project"}, {"formula": "Na2Se", "space_group": "Fm-3m", "share_of_atoms": 0.333, "formation_energy_eV_per_atom": -1.266, "structure_is_from": "the Materials Project"}], "energy_above_that_mixture_meV_per_atom": -13}, "notes_on_the_results": {"notes": ["Through its 2 O and 4 Se, Na1 shares faces with 8 Na, edges with 4 Na, and corners with 20 Na (Na–Se–Na 122 to 180°). Through its 2 O and 2 Se, Na2 shares faces with 2 Na, edges with 5 Na, and corners with 14 Na (Na–Se/O–Na 97 to 180°). That count leaves out Au.", "The relaxed crystal is itself among the listed phases, one from Alexandria.", "No moments survive from a start with parallel spins.", "The band gap is indirect, from Z to X. The least direct gap lies at X."]}, "run_times": {"relaxation_and_ground_state": ["r²SCAN single point, 3 runs (9 atoms): from 4 s (36 k-points) to 11 s (192 k-points) on 4 vCPUs (AMD EPYC), summing to 22 s.", "r²SCAN relaxation (9 atoms, 75 k-points, 5 steps): 11 s on 4 vCPUs (AMD EPYC).", "r²SCAN single point with band energies, 3 runs (9 atoms, 75 k-points): from 5 s (bands at 7 k-points) to 10 s (bands at 59 k-points) on 4 vCPUs (AMD EPYC), summing to 22 s.", "r²SCAN+SOC single point with band energies (9 atoms, 36 k-points, bands at 11 k-points): 10 s on 4 vCPUs (AMD EPYC).", "r²SCAN+SOC single point with band energies (9 atoms, 36 k-points, with a search for the band edges over many further k-points): 6 s on 16 vCPUs (AMD EPYC).", "Together these used 5.9 vCPU-minutes."]}}